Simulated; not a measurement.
{"formula": "Al6C3N2", "space_group": "R-3m", "property": "point defect", "of": {"defect": "Co on Al's site", "site": ["Al", "6c", 0, 0, 0.3087]}, "method": {"name": "r²SCAN supercell at one k-point, searched from several starting structures in PBEsol, corrected for its size, and set against HSE06's band edges", "program": "VASP 6.6.1, with our DFT code for the band edges and the permittivity, and pydefect 0.10.1 for the correction", "known_error": "Twenty-nine levels of Ti to Cu, nearly all in tetrahedral semiconductors, were 0.2 eV from measured ones on average, but both in gaps of over 3.5 eV were 0.8 too high; formation energies were 0.5 eV off for Schottky and Frenkel pairs, nearly all in halides, and a like calculation of neutral oxygen vacancies was 0.8 eV off; those tests had no host whose gap r²SCAN closes."}, "notes": ["Where Co has a partly filled d or f shell, its levels are less sure, since r²SCAN misplaces such a shell.", "An electron that might trap itself beside it wasn't sought. Only the nearest neighbours are listed, so longer bonds may be left out."], "caution": "Some of these results are doubtful; see the notes after them.", "values": {"host_band_gap_eV": 0.41, "stable_charges": [-1, -2], "further_charges_may_be_stable": true, "transition_levels": [{"charges": "-1/-2", "above_valence_band_eV": null, "below_conduction_band_eV": null}], "formation_energy_with_fermi_level_at_valence_band_top_eV": {"-1": null, "-2": 2.08}, "formation_energy_with_fermi_level_in_mid_gap_eV": null, "growth_for_these_energies": {"favours_the_defect": "most", "chemical_potentials_from_elements_at_0_K_eV": {"Co": -0.69, "Al": -0.39}, "in_equilibrium_with": ["the phases into which the crystal would decompose, in its place", "elemental C", "solid AlN from the Materials Project", "solid CoAl from the Materials Project"]}, "unpaired_electrons": {"-2": 2}}, "structure": {"cell": {"a": 3.257, "c": 40.257}, "sites": [["Al", "6c", 0, 0, 0.0873], ["Al", "6c", 0, 0, 0.1893], ["Al", "6c", 0, 0, 0.3087], ["C", "3a", 0, 0, 0], ["C", "6c", 0, 0, 0.1349], ["N", "6c", 0, 0, 0.2636]], "relaxed_in": "r²SCAN", "starting_structure": "a measured one from the Crystallography Open Database"}, "ground_state": {"method": "r²SCAN", "program": "our DFT code", "energy_above_hull_meV_per_atom": 101, "magnetic_order": "none"}, "notes_on_the_results": {"notes": ["Charges from +2 to −4 were calculated, in a supercell of 99 atoms whose images lie 9.8 Å apart. There, at one mean-value k-point, away from Γ, VASP relaxed 31 defect structures with PBEsol, and then, with r²SCAN, the best at each charge that the defect held. A relaxation stops, often at its first step in the second functional, once it is predicted to gain under 4 meV more in the first or 8 meV in the second, and that gain is counted. One that runs out of steps may have up to 50 meV left. The size correction (after Kumagai and Oba) uses a static permittivity of 12.2 to 13.2 by axis, from our DFT code's perturbation theory with r²SCAN. That functional gives this crystal next to no gap, so the permittivity is a rough one, from a coarse k-mesh that avoids the points of high symmetry, and with the response to a field in HSE06. Of three sites it is on the one that is lowest at a charge of 0, by 0.46 and 2.39 eV in PBEsol. Its other charges were started only there, and on another site its levels may differ.", "Aligned by the mean electrostatic potential, HSE06's valence-band top lies 0.47 eV below r²SCAN's, and its conduction-band bottom 0.08 eV below r²SCAN's, whose gap is 0.02 eV with the supercell's settings. Since its bands meet or nearly do, r²SCAN's edges needn't be the same states as HSE06's, so whatever rests on them is rough. Unless it is said below, a deep level stays put while those edges move, so its depth changes by that edge's shift.", "The level (−1/−2) isn't given: a further hole may well be held like the one before it, but this method can't show how deeply. It isn't known whether the defect can turn positive.", "At a charge of −2, with two unpaired electrons and 93% of the atoms' spin on one Co, it has 1 N at 1.97 Å and 3 C at 2.23 Å, where Al had 1 N at 1.81 Å and 3 C at 2.13 Å.", "These energies put the crystal 101 meV per atom above its competing phases of other formulas, so it is taken as level with them, which narrows the chemical potentials' range or fixes them.", "These further numbers aren't settled. A state at a charge of −1 isn't counted, since some of the charge is in a band. If it is counted, then by r²SCAN's own states, at −1, −2, −3 and −4, (−1/−2) lies 1.43 eV inside the valence band. A carrier in a wide orbital is counted from its band edge there, and moves with it from r²SCAN to HSE06. The energy of so spread an electron depends on the cell. At its one k-point, the perfect crystal's lowest empty level lies 0.40 eV above the conduction-band bottom. The energy of so spread a hole depends on the cell. At its one k-point, the perfect crystal's highest filled level lies 0.12 eV below the valence-band top.", "Whether a charge more positive than −1 is stable isn't known, since that turns on an energy that this method can't give.", "These numbers aren't settled, and are only for information. With the Fermi level at the valence-band top, the formation energy came out at 1.67 eV or less at a charge of 0 and 1.82 eV or less at −1. A bound isn't a run's energy, but that of the next charge with a weakly bound carrier added. In mid-gap the formation energy came out at 1.62 eV or less.", "With the Fermi level at the valence-band top, the formation energy is 3.50 eV at a charge of −3 and 5.32 eV at −4. By these runs those charges are never stable, and in a larger cell the defect may not keep them.", "N₂ is taken as no richer than at 1000 K and 1 bar, and all else is at 0 K. No growth is in equilibrium with so unstable a crystal. Its own atoms' chemical potentials are on average 0.10 eV higher than those that are used, and one element's may be several times that, which would shift the formation energies, but not the levels.", "The remaining notes are on the crystal's structure and ground state.", "The ground state's bands, in r²SCAN, touch or overlap only slightly, and that functional can close a real gap."]}, "run_times": {"this_property": ["Our DFT code, r²SCAN single point (11 atoms, 100 k-points): 5 s on 4 vCPUs (AMD EPYC).", "Our DFT code, HSE06 single point (11 atoms, 128 k-points): 14 s on 16 vCPUs (AMD EPYC).", "Our DFT code, r²SCAN single point with band energies (11 atoms, 196 k-points, bands at 4 k-points): 6 s on 4 vCPUs (AMD EPYC).", "Our DFT code, r²SCAN DFPT permittivity and Born charges with their ground state (11 atoms, 100 k-points): 41 s on 16 vCPUs (AMD EPYC).", "Our DFT code, HSE06 DFPT permittivity and Born charges with their ground state (11 atoms, 100 k-points): 31 min on 16 vCPUs (AMD EPYC).", "Our DFT code, r²SCAN DFPT Γ-point phonons with their ground state (11 atoms, 100 k-points): 2.1 min on 16 vCPUs (AMD EPYC).", "pydefect, finite-size charge corrections, 32 runs: 1 to 3 s each on 4 vCPUs, summing to 78 s.", "Its runs, timed or not, include those on the perfect crystal, and any on an element, but not those behind its hull of competing phases."]}}